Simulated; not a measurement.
{"title": "Selective deposition: a molecule's loss from a full layer of ethanedithiol [1,2-ethanedithiol] on bare W(110), by heat", "notation": "A star marks what is bound to the surface. Where an atom or a bond is called the face's, it may be the layer's.", "scope": "Only a few sorts of loss were searched, and “the by-product” is whatever leaves the layer. The molecule's going back as it came isn't among them. What a scission leaves on the metal wasn't followed further.", "series": [{"series": "Selective deposition: a molecule's loss from a layer of ethanedithiol [1,2-ethanedithiol] on each surface, by heat", "what_changes": "the surface"}, {"series": "Selective deposition: a molecule's loss from a layer of each inhibitor on bare W(110), by heat", "what_changes": "the inhibitor"}], "method": {"slab": "The slab was cut from the bulk crystal, with 4 atomic layers. The lowest 2 are held at the bulk's places. Its pattern was then repeated in a wider cell. It carries a layer of C₂H₅S₂ from ethanedithiol, held by S–W bonds (ethanedithiol → C₂H₅S₂* + ½ H₂), with 5 in the cell, or 3.4 per nm². Learned potentials proposed that packing, and it's full by our own criterion. For each sort of loss up to three molecules were tried, from the half that the potential finds better held (or the nearest pairs, for a disulfide), and the easiest is given. A weaker one may go sooner, and the last ones later. For this record DFT relaxed all but the 42 held atoms of the slab's 129 (W₈₄C₁₀H₂₅S₁₀), in a periodic cell of 12.94 by 12.94 Å at 118° (1.48 nm²) that is 27.5 Å high.", "dft": "Plane-wave PAW DFT, with a cutoff of 510 eV (around which the plane waves fade out), a 2×2 mesh of k-points shifted from Γ by 0.5 and 0.5 of a step, Gaussian smearing of 0.2 eV and a dipole correction. Structures were converged on r²SCAN+rVV10's own forces, to 0.03 eV/Å unless a doubt says otherwise, by our optimiser, in which a learned potential only chooses the next point. Each energy is then a single point with a search for lower electronic states, magnetic ones included. The values in optB88-vdW, rev-vdW-DF2 and RPBE are such single points on r²SCAN+rVV10's structures, and not those methods' own minima or saddles. RPBE has no dispersion term, so can put a state that dispersion binds, as it does a large adsorbed molecule, far too high.", "search_for_reactions": "The sorts of reaction were chosen by rule, from the molecule's groups and the face's sites. Each was searched with the potential PET-MAD (PET-MAD-S 1.6, learned from r²SCAN without spin), with D3(BJ) added, from many conformers at a few sites of each kind, by climbing from half-made bonds and by driving them. DFT followed the likeliest paths of the likeliest sorts, going by their tops and by how firmly their products are held. A product is its own path's, and a lower one may lie at another site. A saddle has a negative curvature in DFT, and was followed down on both sides. No barrier was searched for between the layer and a path's own start. A lower path, or another reaction altogether, may exist.", "warnings": "The optimiser's points go through the program's interface for dynamics, which can warn of a trajectory's energy whenever the search jumps to an unrelated structure. A real change of electronic state at a given structure shows against its single point, and is then listed as a doubt.", "states": "All of these are r²SCAN+rVV10's, unless a key names another method. An atom's number is its place in the cell, and a bonded neighbour is any atom within about 1.3 times the sum of the covalent radii, which at a saddle can be a mere contact. Energies count from the surface before the step, with any arriving gas far away. An imaginary wavenumber is from DFT's curvature along a direction that the optimiser's model gave, so its size is a lower limit. The dipole is the whole cell's, and is positive where its positive end is on top. Lists of vibrations hold the other atoms still, and so can give a smaller imaginary one. Positions are those of the molecule and the atoms that hold it, with the vacuum along +z."}, "known_errors": ["This method's transition states missed our check against measurements: r²SCAN+rVV10 put 18 of 19, mostly of small molecules on silicon and metals, lower against the gas than experiments do, and was off by 0.38 eV on average (76% of their mean size, or 3.7 decades in a rate at 250 °C), and rev-vdW-DF2 by 0.30 eV (59%). A second check judged r²SCAN+rVV10's mean errors by pass marks that we fixed beforehand. Its measurements are mostly of small molecules, and its desorptions mostly of weakly bound ones, near 200 K. The 55 free-energy barriers to desorption from metals were 22% off, mostly too high, which passes, but is no better than guessing one value for all (rev-vdW-DF2 was 30% off, mostly too low, and misses). Without Au and Ag r²SCAN+rVV10's error is 32%, which would miss. The 31 on bare oxides and graphite were 18% off, which passes (rev-vdW-DF2 was 29% off, and misses). The 20 prefactors of desorption were 1.5 decades off, mostly too high, which only just passes, but is no better than guessing one value for all. The 16 free-energy barriers to a first reaction on metals were 26% off, mostly too low, which misses (rev-vdW-DF2 was 26% off, mostly too low, and misses). The 14 free-energy barriers to a layer's decomposition on metals were 51% off, mostly too high, which misses, and is no better than guessing one value for all (rev-vdW-DF2 was 50% off, and misses). The worst was four times too high, in a perfect layer that left its fragments no free site, and 3 more layers gave no value. The 10 chances that a precursor reacts at a collision were 4.2 decades off, too high in 8, which misses, and is no better than guessing one value for all (rev-vdW-DF2 was 4.0 decades off, too high in 8, and misses). About half of those references are our estimates from the dose that saturates a face, whereas the calculation is for its best site. The 12 chances that H₂ or CH₄ reacts at a collision with a metal were 1.6 decades off, too high in 12, which passes (rev-vdW-DF2 was 1.0 decades off, too high in 10, and passes). The 43 full layers' densities were 27% off, which misses. On metals the outcome was right for 42 of 43 molecules that react on heating, and 18 of 27 that leave whole, which misses. Another 5 of its slowest cases hadn't ended. No rate was checked for a precursor of Mo, Ru or Hf, on a native oxide, or for any precursor on a layer.", "Outside the rates, energies are electronic ones, extrapolated to no smearing, with no zero-point, thermal or entropy terms and no spin–orbit coupling. They hold for this slab and coverage, and the slab's size wasn't varied for this case.", "The layer is one small, perfect patch, and its neighbours' rearranging adds noise to every energy. A molecule beside a gap, a step or an earlier loss may go much sooner. One that has made further bonds to the face or to its neighbours, which this layer leaves out, may go much later.", "These are calculated steps on ideal slabs, and no forecast of whether or where a film grows, even where the methods agree. A rule that we built on such steps called 22 of 50 published cases of selective deposition rightly (44%), where always saying “no selectivity” gets 25."], "doubts": ["Some of these results are doubtful; see the notes after them."], "reactions": [{"sort": "S–C scission", "equation": "C₂H₅S₂* → C₂H₅S* + S*", "reacting_bonds": {"where_the_path's_search_began": "with the C brought to a W atom bonded to two S and ten W, for the first molecule that was tried", "bonds_to_break": ["S88–C87"], "pairs_that_the_search_drew_together": ["C87–W79"], "bonds_free_to_break_or_stay": ["S85–W73", "S85–W77"]}, "outcome": "One saddle was found on the path.", "values": [{"quantity": "energy of the highest saddle, from the surface before it", "eV": {"r²SCAN+rVV10": 0.22, "optB88-vdW": 0.24, "rev-vdW-DF2": 0.21, "RPBE": 0.31}, "agreement": "The slab's 3 methods with dispersion agree on the sign, and span 0.03 eV, or 14% of r²SCAN+rVV10's value. RPBE, without dispersion, has the same sign as r²SCAN+rVV10."}, {"quantity": "reaction energy with all the products on the surface, from the surface before it", "eV": {"r²SCAN+rVV10": -0.81, "optB88-vdW": -0.71, "rev-vdW-DF2": -0.72, "RPBE": -0.52}, "agreement": "The slab's 3 methods with dispersion agree on the sign, and span 0.10 eV, or 12% of r²SCAN+rVV10's value. RPBE, without dispersion, has the same sign as r²SCAN+rVV10."}], "states": [{"state": "the path's start", "is": "a minimum", "energy_eV": 0.0, "lengths_Å": {"S88–C87": 1.91, "C87–W79": 4.1, "S85–W73": 2.43, "S85–W77": 2.4}}, {"state": "the saddle", "is": "a saddle", "energy_eV": 0.22, "lengths_Å": {"S88–C87": 2.22, "C87–W79": 4.01, "S85–W73": 2.43, "S85–W77": 2.4}, "imaginary_wavenumber_per_cm": 330, "bonded_neighbours_Å": {"W73": "S85 2.43, S121 2.99, 10 W at 2.70 to 3.21", "W77": "S85 2.40, 10 W at 2.69 to 3.22", "W79": "S88 2.45, S112 2.46, 10 W at 2.75 to 3.26", "S85": "H89 1.37, C86 1.86, W77 2.40, W73 2.43", "C87": "H93 1.09, H92 1.10, C86 1.49, S88 2.22", "S88": "C87 2.22, W78 2.37, W79 2.45, W74 2.50"}, "bader_charges_e": {"W73": 0.22, "W77": 0.17, "W79": 0.33, "S85": -0.3, "C87": -0.17, "S88": -0.75}, "work_function_eV": 2.61, "dipole_e_Å": 2.0}, {"state": "the path's end", "is": "a minimum", "energy_eV": -0.81, "lengths_Å": {"S88–C87": 3.06, "C87–W79": 3.98, "S85–W73": 2.42, "S85–W77": 2.4}, "bonded_neighbours_Å": {"W73": "S85 2.42, S121 3.00, 10 W at 2.66 to 3.22", "W77": "S85 2.40, 10 W at 2.67 to 3.26", "W79": "S88 2.45, S112 2.50, 10 W at 2.70 to 3.40", "S85": "H89 1.38, C86 1.84, W77 2.40, W73 2.42", "C87": "H93 1.09, H92 1.10, C86 1.51, W74 2.30", "S88": "W78 2.32, W79 2.45, W83 2.71, W74 2.76"}, "bader_charges_e": {"W73": 0.25, "W77": 0.16, "W79": 0.31, "S85": -0.31, "C87": -0.31, "S88": -0.91}, "work_function_eV": 2.67, "dipole_e_Å": 1.95, "other_bonds_since_the_reactants": "W74–C87 and W83–S88 formed"}], "vibrations_at_its_top": {"method": "r²SCAN+rVV10, harmonic, with imaginary wavenumbers written as negative", "moving_atoms": "CH2SW", "zero_point_energy_less_the_reactants_eV": -0.06, "wavenumbers_per_cm": [3116, 2939, 1406, 1030, 978, 782, 610, 349, 305, 269, 228, 148, 138, 131, -283]}, "positions_Å": {"the saddle": "W73 7.55 3.27 12.68; W74 7.28 5.98 12.71; W77 10.05 4.36 12.65; W78 9.90 7.08 12.64; W79 7.12 8.79 12.80; S85 8.88 3.75 14.65; C86 8.39 4.93 16.00; C87 7.31 5.80 15.48; S88 8.38 7.44 14.42; H89 9.25 2.71 15.48; H92 6.49 5.23 15.03; H93 6.91 6.51 16.20", "the path's end": "W73 7.56 3.27 12.64; W74 7.27 6.04 12.84; W77 10.06 4.36 12.65; W78 9.93 7.03 12.59; W79 7.04 8.81 12.78; W83 9.68 9.80 12.72; S85 8.83 3.77 14.63; C86 8.03 4.97 15.79; C87 6.84 5.54 15.04; S88 8.68 7.88 14.35; H89 9.14 2.77 15.53; H92 5.99 4.87 15.21; H93 6.60 6.50 15.50"}}], "other_sorts_that_were_searched": [{"sort": "loss of an alkene", "equation": "C₂H₅S₂* → C₂H₄S + S* + H*", "outcome": "The potential ranked it behind those above, so DFT didn't follow it."}], "rates": {"about": "Rates are by transition-state theory, from each named method's energies on r²SCAN+rVV10's structures, with a value for each temperature. The spread is the range of the methods' logarithms. rev-vdW-DF2 and optB88-vdW are close kin, so their agreement shows little. Gases are ideal, with their translation, rigid rotation, symmetry number and spin. Calculated vibrations are r²SCAN+rVV10's harmonic ones, of the whole molecule and of the surface's light atoms that it engages. A small imaginary one counts as real, and any under 50 cm⁻¹ is raised to that. Estimated vibrations come from a rule of ours, which turns a gas's rigid motions into soft vibrations and is fitted to calculated ones, so their prefactors are only typical ones. On 919 calculated states, most of them outside that fit, it misses the free energy's thermal part by 12% on average (about 13-fold in a rate at 280 °C), and by far more with bulky ligands, so it's shifted to match a like calculated state where there is one. “At once” marks a constant over kT/h, about 10¹³ s⁻¹, where this theory fails and no spread is given. A reaction's rate is how fast an unreacted site is converted for good, if that were its only reaction. A product can fall back until its by-product leaves, or until a further step uses it up, which is assumed to take a second. Only the time that a site spends unreacted is counted, so a rate can exceed that step's. Tunnelling, other conformers and a weakly bound molecule's free gliding are left out, so the spread isn't the whole error. These are single steps on an ideal face, and not rates of growth.", "celsius": [150, 250, 350, 450], "reactions": [{"equation": "C₂H₅S₂* → C₂H₅S* + S*", "note": "By r²SCAN+rVV10 at 150 °C its product mostly falls back, so its rate rests on the assumed further step, and would be higher if that is quicker, as when its parts move apart on the metal or one of them desorbs.", "vibrations": "calculated and estimated", "over_its_transition_state": {"log10_prefactor_per_second_at_250_C": 13.1, "arrhenius_activation_energy_eV_at_250_C": {"r²SCAN+rVV10": 0.19, "rev-vdW-DF2": 0.18, "optB88-vdW": 0.22}, "log10_rate_constant_per_second": {"r²SCAN+rVV10": [10.8, 11.3, 11.6, 11.8], "rev-vdW-DF2": [10.9, 11.4, 11.6, 11.9], "optB88-vdW": [10.6, 11.0, 11.4, 11.6], "spread": [0.3, 0.4, 0.2, 0.3]}}, "log10_reverse_rate_constant_per_second": {"r²SCAN+rVV10": [0.7, 3.1, 4.8, 6.0], "rev-vdW-DF2": [1.8, 4.0, 5.5, 6.7], "optB88-vdW": [1.5, 3.8, 5.4, 6.5], "spread": [1.1, 0.9, 0.7, 0.7]}, "log10_rate_of_first_reaching_its_product_per_site_per_second": {"r²SCAN+rVV10": [10.8, 11.3, 11.6, 11.8], "rev-vdW-DF2": [10.9, 11.3, 11.6, 11.8], "optB88-vdW": [10.6, 11.0, 11.4, 11.6], "spread": [0.3, 0.3, 0.2, 0.2]}, "log10_rate_per_site_per_second": {"r²SCAN+rVV10": [10.1, 8.2, 6.8, 5.8], "rev-vdW-DF2": [9.1, 7.3, 6.1, 5.2], "optB88-vdW": [9.0, 7.2, 6.0, 5.1], "spread": [1.1, 1.0, 0.8, 0.7]}}]}, "notes_on_the_results": {"doubts": ["In C₂H₅S₂* → C₂H₅S* + S* nothing was followed to the gas. Its products lie where the path ended, which may be far above their lowest places. So the molecule may decompose nearly as fast as it crosses that top.", "Its molecules also rest on the face by a fully bonded N, O or S. Scissions at that atom weren't searched, so the layer may go far sooner than this."]}, "run_times": ["r²SCAN+rVV10 relaxation, with the learned potential PET-MAD choosing the steps (129 atoms): 409 s on 16 vCPUs (Intel Xeon).", "r²SCAN+rVV10 single point, with a search for lower electronic states, 4 runs (129 atoms): 1,130 to 2,956 s each on 16 vCPUs (AMD EPYC, Intel Xeon).", "search for the step's paths with the learned potential PET-MAD and D3(BJ), 2 runs (129 atoms): 1,666 to 5,083 s each on 32 vCPUs (AMD EPYC).", "r²SCAN+rVV10 search for saddles and their ends in the DFT code, with the learned potential PET-MAD choosing the steps (129 atoms): 1,609 s on 16 vCPUs (AMD EPYC).", "rev-vdW-DF2 single point, with a search for lower electronic states (129 atoms): 1,422 s on 16 vCPUs (Intel Xeon).", "optB88-vdW single point, with a search for lower electronic states (129 atoms): 663 s on 16 vCPUs (Intel Xeon).", "RPBE single point, with a search for lower electronic states (129 atoms): 459 s on 16 vCPUs (AMD EPYC).", "rev-vdW-DF2 single points on 2 structures in the DFT code, with a search for lower electronic states (129 atoms): 956 s on 16 vCPUs (AMD EPYC).", "optB88-vdW single points on 2 structures in the DFT code, with a search for lower electronic states (129 atoms): 1,316 s on 16 vCPUs (Intel Xeon).", "RPBE single points on 2 structures in the DFT code, with a search for lower electronic states (129 atoms): 724 s on 16 vCPUs (AMD EPYC).", "r²SCAN+rVV10 force constants by finite differences in the DFT code, 2 runs (129 atoms): 1,265 to 1,302 s each on 16 vCPUs (AMD EPYC)."]}